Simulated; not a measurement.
{"formula": "Al6Am4O12Te", "space_group": "I-43m", "property": "Bader charges", "method": {"name": "r²SCAN, with Bader's analysis of the density", "program": "our DFT code", "known_error": "In our tests on over 100 crystals, our DFT code's and VASP's mean charges of an element differed by 0.01 e in the median, and by about 0.3 e at most, in perchlorates, where our DFT code's match a calculation with all the electrons."}, "notes": ["A Bader charge is not an oxidation state: in a salt it's usually smaller, and in an alloy it also counts how the atoms share the space.", "Our own script averages the atoms' charges, and gives any maximum of the density on a bond between two like atoms of a non-metal or metalloid to those atoms.", "The values leave out spin–orbit coupling.", "The remaining notes are on the crystal's structure and ground state.", "Nearly all the compounds of Am from which the hull is built are copies of like elements' compounds, so a missing competing phase is likelier than usual.", "A partly filled 5f shell has several states in r²SCAN, and a calculation can end in one that is up to 0.1 eV per atom above the lowest, with another gap and another ranking of the magnetic orders. In our tests against measurement, r²SCAN bound trivalent americium too weakly, by about 0.8 eV for each Am atom, and tetravalent by 0.4. So it can make americium divalent where it really isn't.", "The ground state's moments on americium are the spins alone, without the orbital moments that spin–orbit coupling brings. In trivalent americium, the usual kind, the orbital moment cancels the spin, so americium may really have no moment.", "r²SCAN puts the filled 5f levels of americium too high and the empty ones too low, so the real gap may be much wider than r²SCAN's, as it was by 1.5 to 2 eV in our tests of three dioxides.", "With spin–orbit coupling a gap in r²SCAN is usually too narrow, so it needn't be nearer the real one than the gap without.", "r²SCAN can choose the wrong magnetic order, or give one to a crystal that really has none."], "caution": "The crystal's structure or ground state is in some doubt; see the notes after the results.", "values": {"mean_charges_e": {"Al": 2.57, "Am": 1.54, "O": -1.68, "Te": -1.36}, "mean_basin_volumes_Å3": {"Al": 3.5, "Am": 26.0, "O": 18.6, "Te": 61.9}}, "structure": {"cell": {"a": 9.359}, "sites": [["Al", "12d", 0.25, 0.5, 0], ["Am", "8c", 0.1976, 0.1976, 0.1976], ["O", "24g", 0.152, 0.152, 0.4525], ["Te", "2a", 0, 0, 0]], "relaxed_in": "r²SCAN", "starting_structure": "a guess, made by putting other elements into another crystal's structure, with its cell estimated from like compounds, by learned potentials and a fit to DFT's volumes"}, "ground_state": {"method": "r²SCAN", "program": "our DFT code", "energy_above_hull_meV_per_atom": 1, "magnetic_order": "ferromagnetic", "kind_of_order_is_decided_in_this_method": false}, "notes_on_the_results": {"notes": ["The remaining notes are on the crystal's structure and ground state.", "The magnetic order is undecided, since the lowest states are too close to rank with confidence.", "The gap depends on the order: in r²SCAN and on the same k-points, another state, with opposed spins and no net moment, has a gap that is 0.25 eV wider."]}, "run_times": {"this_property": ["Our DFT code, r²SCAN single point with Bader charges (23 atoms, 128 k-points, spin-polarised): 67 s on 16 vCPUs (Intel Xeon)."]}}